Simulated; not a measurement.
{"formula": "TlNdSe2", "space_group": "R-3m", "property": "relaxed structure and formation energy", "method": {"name": "r²SCAN+rVV10", "program": "our DFT code", "known_error": "On compounds with a large volume per atom in our tests, it missed measured formation enthalpies by 0.06 eV per atom and volumes by 1.7% on average. Its competing phases and elements may have used one too. Put on one zero, their energies agreed within 0.13 meV per atom in nine of ten, but about one magnetic run in fifty ended in another state."}, "notes": ["A learned potential took the relaxation's first steps, and DFT finished it. No distortion of lower symmetry was looked for, except any that an order of spins or orbitals brings, so the crystal may be unstable against one.", "The values with spin–orbit coupling rest on a further run, with no atom moved. All the others leave it out. In our tests on six compounds, our DFT code and VASP differed by 0.01 eV per atom on average in the coupling's effect on the formation energy.", "The hull is built from a list of measured and predicted phases of these elements, in the same method. Most of those were relaxed by a learned potential and then loosely by DFT, which in a few left the potential's cell as it was.", "Our list of phases has no other structure of this formula, so none was compared.", "Nd is calculated as trivalent, with its 4f electrons held in the core, so their moment and levels are left out. Its PAW file is pslibrary's, regenerated with an added f projector that was set by agreement with VASP.", "Holding 4f in the core leaves false steps in formation energy from one lanthanide to the next. The energy above the hull mostly cancels these steps. A frozen 4f shell overstates the lanthanides' contraction. In our r²SCAN tests against measured cells, insulators' volumes were typically 2% too large with Pr or Nd and 1 to 2% too small with Dy to Tm, against 0.5% too large with Y, La or Lu.", "The gap in r²SCAN+rVV10 is typically 20 to 30% too narrow, by our tests.", "Its values with spin–orbit coupling are our DFT code's without it, plus the changes that VASP finds in r²SCAN, since our DFT code can't add it with our PAW files that hold 4f electrons in the core."], "structure": {"cell": {"a": 4.277, "c": 23}, "sites": [["Tl", "3a", 0, 0, 0], ["Nd", "3b", 0, 0, 0.5], ["Se", "6c", 0, 0, 0.2379]], "relaxed_in": "r²SCAN+rVV10", "before_relaxation": {"source": "a calculated one from the Materials Project", "space_group": "R-3m", "cell": {"a": 4.315, "c": 23.133}, "sites": [["Tl", "3a", 0, 0, 0], ["Nd", "3b", 0, 0, 0.5], ["Se", "6c", 0, 0, 0.2371]]}}, "values": {"formation_energy_eV_per_atom": -1.585, "energy_above_hull_meV_per_atom": 0, "band_gap_eV": 1.34, "gap_is_direct": false, "least_direct_gap_eV": 2.21, "density_g_per_cm3": 6.92, "volume_Å3_per_atom": 30.37, "magnetic_order_without_4f_moments": "none", "formation_energy_with_spin_orbit_eV_per_atom": -1.551, "band_gap_with_spin_orbit_eV": 1.3, "least_direct_gap_with_spin_orbit_eV": 2.05, "dimensions_of_bonding": 3, "is_polar": false, "nearest_neighbours_Å": {"Nd–Se": 2.96, "Tl–Se": 3.3}, "neighbours": {"Tl": "6 Se at 3.30 Å [TlSe₆ octahedron, angles 81 to 99°]", "Nd": "6 Se at 2.96 Å [NdSe₆ octahedron]", "Se": "3 Nd at 2.96 Å and 3 Tl at 3.30 Å"}, "lowest_mixture_of_other_formulas": [{"formula": "Tl3NdSe3", "space_group": "P2_1/m", "share_of_atoms": 0.583, "formation_energy_eV_per_atom": -1.074, "structure_is_from": "Alexandria"}, {"formula": "Nd2Se3", "space_group": "Pnma", "share_of_atoms": 0.417, "formation_energy_eV_per_atom": -2.229, "structure_is_by_analogy": true}], "energy_above_that_mixture_meV_per_atom": -30}, "notes_on_the_results": {"notes": ["Through its 6 Se, Tl shares edges with 6 Tl and 6 Nd, and corners with 6 Nd. Through its 6 Se, Nd shares edges with 6 Tl and 6 Nd, and corners with 6 Tl.", "The formation energy is relative to hcp Tl, double hcp Nd and trigonal Se.", "The relaxed crystal is itself among the listed phases, one from the Materials Project, and the Materials Project or the COD lists a sample in its space group.", "No moments survive from a start with parallel spins.", "The band gap is indirect, from the zone-boundary point k = (0, 0, 1.5) to the zone-boundary point k = (0, 0.5, 1). The least direct gap lies at the zone-boundary point k = (0, 0, 1.5). Here k is in the reciprocal axes of the conventional cell.", "In VASP's r²SCAN, the gap with spin–orbit coupling is 1.35 eV, against 1.39 eV without it."]}, "run_times": {"relaxation_and_ground_state": ["The learned potential PET-OMat, first guess at the structure, which DFT may not use (4 atoms): 8 s on 4 vCPUs (Intel Xeon).", "Our DFT code, r²SCAN+rVV10 single point (4 atoms, 81 k-points, spin-polarised): 9 s on 4 vCPUs (AMD EPYC).", "Our DFT code, r²SCAN+rVV10 relaxation, 2 runs (4 atoms): 7 s (392 k-points, 2 steps) and 9 s (81 k-points, 5 steps) on 4 vCPUs (AMD EPYC).", "Our DFT code, r²SCAN+rVV10 single point with band energies, 2 runs (4 atoms, 81 k-points): 6 s (bands at 42 k-points) and 9 s (bands at 68 k-points) on 4 vCPUs."]}}